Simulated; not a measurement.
{"formula": "C14H10O2N2Br2", "space_group": "P-1", "property": "relaxed structure and formation energy", "method": {"name": "r²SCAN+rVV10", "program": "dft", "known_error": "On molecular and organic crystals with hydrogen in our tests, none with a Hubbard U, it put 14 formation energies 0.1 eV per atom below their measured enthalpies, and made volumes 5% too small, on average. Its competing phases and elements may have used any of our builds. Put on one zero, their energies agreed within 0.13 meV per atom in nine of ten, but about one magnetic run in fifty ended in another state."}, "notes": ["The hull is built from a list of measured and predicted phases of these elements, in the same method. Most of those were relaxed by a learned potential and then loosely by DFT, which in a few left the potential's cell as it was.", "The formation energy leaves out zero-point energy, which matters with so much hydrogen.", "The cohesive energy is relative to free atoms, and not to free molecules.", "An organic compound can lie far above the hull and still keep, since its bonds change only over high barriers.", "A label such as C1 counts that element's sites, in the structure's order.", "The formation energy is relative to graphite, H₂ molecules, O₂ molecules, N₂ molecules and solid Br₂.", "Our list of phases has no other structure of this formula, so none was compared."], "caution": "Some of these results are doubtful; see the notes after them.", "values": {"formation_energy_eV_per_atom": -0.078, "energy_above_hull_meV_per_atom": 337, "cohesive_energy_eV_per_atom": 5.06, "band_gap_eV": 1.9, "gap_is_direct": false, "least_direct_gap_eV": 2.12, "density_g_per_cm3": 2.03, "volume_Å3_per_atom": 10.84, "magnetic_order": "none", "dimensions_of_bonding": 0, "is_polar": false, "nearest_neighbours_Å": {"H–O": 1.0, "C–H": 1.08, "C–N": 1.3, "C–O": 1.34, "C–C": 1.38, "C–Br": 1.91}, "neighbours": {"C1": "3 C (1 at 1.40, 1 at 1.42 and 1 at 1.43 Å)", "C2": "1 H at 1.09 Å, 1 N at 1.30 Å and 1 C at 1.43 Å (N–C–C 121°)", "C3, C5 and C7": "1 H at 1.08 Å and 2 C at 1.38 to 1.40 Å (C–C–C 120 to 121°)", "C4": "2 C at 1.38 and 1.39 Å (121° apart) and 1 Br at 1.91 Å", "C6": "1 O at 1.34 Å and 2 C at 1.40 and 1.42 Å", "H1, H2, H4 and H5": "1 C at 1.08 to 1.09 Å", "H3": "1 O at 1.00 Å, facing 1 N at 1.71 Å (O–H···N 147°)", "O": "1 H at 1.00 Å and 1 C at 1.34 Å", "N": "1 C at 1.30 Å and 1 N at 1.37 Å (C–N–N 114°)", "Br": "1 C at 1.91 Å"}, "lowest_mixture_of_other_formulas": [{"formula": "C", "share_of_atoms": 0.45}, {"formula": "NH4Br", "space_group": "P-43m", "share_of_atoms": 0.4, "formation_energy_eV_per_atom": -0.6, "structure_is_from": "the Materials Project"}, {"formula": "H2O", "space_group": "R-3", "share_of_atoms": 0.1, "formation_energy_eV_per_atom": -1.067, "structure_is_from": "the Materials Project"}, {"formula": "CO2", "space_group": "Pa-3", "share_of_atoms": 0.05, "formation_energy_eV_per_atom": -1.384, "structure_is_from": "the Materials Project"}], "energy_above_that_mixture_meV_per_atom": 337}, "measured": ["Measured at 297 K: a = 6.479 Å, b = 7.343 Å, c = 7.866 Å, α = 78.62°, β = 79.48° and γ = 73.05° (Safin et al., RSC Advances, 2012; COD 7238732). The relaxed volume is 6.5% smaller. In the measured cell, the relaxed fractional coordinates put every atom but H within 0.10 Å of its measured place, and every H within 0.27 Å. A measured place of H is often rough, above all where it was found with X-rays, which hardly see H and put it too near the atom that it is bonded to.", "Measured: volume 11.59 Å³/atom (297 K, diffraction)."], "structure": {"cell": {"a": 6.348, "b": 7.099, "c": 7.728, "alpha": 81.25, "beta": 80.41, "gamma": 72.26}, "sites": [["C", "2i", 0.0191, 0.1827, 0.1285], ["C", "2i", 0.0925, 0.0893, 0.2947], ["C", "2i", 0.108, 0.6466, 0.2029], ["C", "2i", 0.1153, 0.2955, 0.8239], ["C", "2i", 0.1796, 0.2124, 0.9867], ["C", "2i", 0.208, 0.7621, 0.8986], ["C", "2i", 0.2677, 0.6756, 0.0646], ["H", "2i", 0.157, 0.5812, 0.3314], ["H", "2i", 0.2699, 0.0497, 0.3075], ["H", "2i", 0.2916, 0.8607, 0.6641], ["H", "2i", 0.353, 0.1666, 0.0087], ["H", "2i", 0.4409, 0.6321, 0.0856], ["O", "2i", 0.3674, 0.7928, 0.7699], ["N", "2i", 0.0479, 0.9515, 0.5736], ["Br", "2i", 0.3329, 0.3279, 0.6288]], "relaxed_in": "r²SCAN+rVV10", "before_relaxation": {"source": "a measured one from the Crystallography Open Database", "space_group": "P-1", "cell": {"a": 6.479, "b": 7.343, "c": 7.866, "alpha": 78.62, "beta": 79.48, "gamma": 73.05}, "sites": [["C", "2i", 0.022, 0.1796, 0.1255], ["C", "2i", 0.0881, 0.0865, 0.2957], ["C", "2i", 0.0946, 0.6444, 0.2044], ["C", "2i", 0.1216, 0.2952, 0.8228], ["C", "2i", 0.1782, 0.2113, 0.9861], ["C", "2i", 0.1987, 0.7622, 0.903], ["C", "2i", 0.2538, 0.6732, 0.0673], ["H", "2i", 0.1323, 0.5847, 0.3143], ["H", "2i", 0.2344, 0.0549, 0.3099], ["H", "2i", 0.3105, 0.8511, 0.6871], ["H", "2i", 0.3239, 0.1753, 0.003], ["H", "2i", 0.3993, 0.6327, 0.0852], ["O", "2i", 0.3614, 0.7918, 0.7764], ["N", "2i", 0.0477, 0.9523, 0.5757], ["Br", "2i", 0.3396, 0.3289, 0.6307]]}}, "notes_on_the_results": {"notes": ["DFT reaches this structure both by itself and after a learned potential has taken the relaxation's first steps. No distortion of lower symmetry was looked for, except any that an order of spins or orbitals brings, so the crystal may be unstable against one.", "Its volume ends 7% smaller than in the measured structure from which it began. The calculation leaves out thermal and zero-point expansion.", "The strongest bonds, judged by their lengths, form separate C₁₄H₁₀O₂N₂Br₂ groups, and the shortest contact between those is H–H at 2.19 Å. Between atoms other than H it is C–C at 3.29 Å.", "No moments survive from a start with parallel spins.", "The band gap is indirect, from the zone-boundary point k = (0.5, 0.5, 0.5) to the zone-boundary point k = (0, 0, 0.5). The least direct gap lies at a point near k = (0.25, 0.28, 0.54). Here k is in the reciprocal axes of the conventional cell.", "In our tests on crystals of molecules, so narrow a gap in r²SCAN+rVV10 was typically 25 to 40% narrower than HSE06's, which may itself be too narrow."]}, "run_times": {"relaxation_and_ground_state": ["The learned potential PET-MAD, first guess at the structure, which DFT may not use (30 atoms): 27 s on 4 vCPUs (AMD EPYC).", "r²SCAN+rVV10 single point, 2 runs (30 atoms, 36 k-points, spin-polarised): 7 to 9 s each on 16 vCPUs.", "r²SCAN+rVV10 relaxation, 5 runs (30 atoms): from 9 s (36 k-points, 2 steps) to 31 s (36 k-points, 17 steps) on 16 vCPUs (AMD EPYC), summing to 86 s.", "r²SCAN+rVV10 single point with band energies, 3 runs (30 atoms, 36 k-points): from 7 s (bands at 15 k-points) to 8 s (bands at 81 k-points) on 16 vCPUs (AMD EPYC), summing to 23 s.", "Together these used 35 vCPU-minutes."]}}